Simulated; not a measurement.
{"material": "amorphous Ge₂₇As₁₉Te₅₄", "nominal_atomic_percent": {"As": 19.0, "Ge": 27.0, "Te": 54.0}, "how_its_cells_were_made": "A learned potential (a NEP) cooled 6 melts of about 100 atoms (starting temperature 1200 K) at 0.7 K/ps, under 0.3 GPa, and another, PET-MAD, annealed them. VASP, in r²SCAN+rVV10 without spin, then relaxed each glass's atoms and volume at 0 K. The melts were cooled under a load, which was chosen to bring six trial glasses near their measured densities. So fast a quench leaves more disorder than a real glass has, and the composition may really crystallise or unmix.", "cell": "Number 5 of 6. One cell's values scatter about the glass's.", "atoms_in_the_cell": {"As": 18, "Ge": 26, "Te": 52}, "structure": {"method": "A learned potential's quench, last relaxed in r²SCAN+rVV10 by our DFT code.", "cubic_cell_side_angstrom": 14.589, "positions_angstrom": {"As": [[8.44, 6.72, 2.23], [5.81, 10.94, 10.43], [11.8, 5.71, 9.8], [9.36, 5.73, 9.48], [6.49, 3.13, 1.81], [4.19, 9.12, 11.08], [0.75, 3.35, 5.98], [9.72, 1.91, 9.97], [1.5, 14.58, 12.96], [2.44, 9.08, 7.24], [12.02, 3.53, 4.12], [12.87, 6.38, 13.25], [3.18, 13.1, 3.68], [4.82, 7.79, 9.08], [12.51, 5.0, 6.07], [0.15, 10.56, 12.62], [4.33, 4.83, 12.67], [2.42, 1.85, 5.06]], "Ge": [[12.44, 13.83, 8.37], [6.72, 12.66, 13.34], [13.59, 12.76, 4.25], [12.37, 10.24, 13.37], [4.03, 2.26, 6.72], [7.12, 5.25, 0.63], [10.12, 0.02, 8.37], [14.51, 0.5, 2.08], [6.22, 14.51, 9.08], [0.87, 2.32, 13.54], [10.39, 6.26, 5.83], [9.94, 10.89, 10.74], [8.89, 11.46, 2.32], [6.73, 14.49, 11.64], [0.9, 5.8, 13.73], [6.03, 9.95, 3.69], [3.65, 14.43, 14.09], [2.27, 9.82, 9.64], [13.54, 8.07, 1.73], [2.03, 5.49, 6.02], [13.23, 9.59, 6.5], [5.2, 13.34, 5.1], [14.11, 12.27, 10.86], [11.85, 1.2, 4.97], [6.91, 6.12, 4.11], [2.26, 13.8, 7.63]], "Te": [[14.56, 3.43, 3.49], [1.14, 8.23, 0.35], [5.27, 6.75, 14.17], [7.31, 9.07, 1.52], [10.96, 12.34, 12.77], [2.46, 6.29, 11.55], [6.1, 1.15, 5.5], [7.57, 10.39, 12.36], [5.96, 5.68, 10.18], [11.17, 8.23, 12.1], [4.99, 4.49, 3.46], [5.32, 1.57, 13.09], [3.63, 1.24, 9.11], [13.55, 0.24, 10.51], [5.74, 8.03, 5.4], [9.41, 2.11, 0.38], [2.08, 12.42, 10.04], [13.89, 7.59, 4.29], [3.48, 0.56, 2.02], [7.3, 13.29, 1.23], [3.77, 10.77, 2.7], [8.92, 3.32, 2.87], [11.89, 6.17, 1.05], [8.77, 4.34, 13.33], [2.7, 3.84, 0.18], [2.14, 7.0, 3.91], [8.09, 6.97, 11.47], [9.25, 0.54, 12.15], [4.34, 4.86, 7.17], [10.65, 8.13, 4.14], [12.25, 10.32, 1.39], [11.86, 14.38, 2.74], [12.57, 11.24, 8.94], [4.22, 11.96, 13.53], [8.61, 12.59, 8.95], [11.71, 3.61, 8.14], [10.48, 7.68, 8.07], [9.5, 0.76, 5.97], [0.22, 13.1, 0.09], [12.04, 4.07, 12.18], [0.02, 8.83, 10.64], [4.38, 12.14, 7.25], [6.81, 9.41, 8.53], [0.92, 10.93, 6.15], [13.35, 2.29, 0.37], [13.89, 0.2, 6.34], [8.2, 4.83, 6.01], [0.81, 7.06, 7.78], [7.5, 11.88, 4.76], [11.61, 11.41, 5.3], [0.06, 3.56, 11.31], [7.33, 2.43, 9.19]]}}, "density": {"method": "The volume that VASP's r²SCAN+rVV10 gave after the learned potential's quench.", "known_error": "It was about 4% under the measured density in 32 chalcogenide glasses and films.", "g_per_cm3": 5.28}, "thermal_conductivity": {"method": "Calculated by the harmonic theory of Allen and Feldman, in r²SCAN+rVV10 without spin, by our plane-wave PAW DFT code. That relaxed the cell's atoms again at its volume, to 0.003 eV/Å, and found its force constants by perturbation theory, at 300 eV and Γ. They were interpolated to 4×4×4 wavevectors, with the long-ranged forces of the Born charges. A mode's diffusivity sums its couplings to the others by the heat flux, and we gave that sum's delta function a Gaussian's standard deviation of 0.33 meV, which is four spacings of the lower half of the modes. The modes have Bose–Einstein statistics, and the structure is frozen at every temperature. Anharmonicity, the long free paths of sound waves, any electrons' heat and a film's interfaces are left out.", "known_error": "It usually reads low, and it failed its check on changes. For about 35 chalcogenide glasses and films at room temperature, it gave a median of about 0.75 of the measured value, and 0.6 to 1.15 for eight in ten. Most bulk selenides read about 0.7, as did Ge₂Sb₂Te₅, the best-measured film, while one laboratory's films and two Te-rich glasses mostly read high. It followed the changes among bulk Ge–Ga–Se glasses, but among like tellurides it did worse than assuming none. Other temperatures are unchecked, and many such glasses soften or crystallise below 600 K.", "at_300_k_w_per_m_k": 0.145, "along_x_y_and_z_at_300_k_w_per_m_k": [0.142, 0.151, 0.141], "by_temperature_w_per_m_k": {"100 K": 0.135, "150 K": 0.141, "200 K": 0.143, "250 K": 0.144, "300 K": 0.145, "400 K": 0.145, "500 K": 0.146, "600 K": 0.146}}, "dielectric_response": {"method": "Perturbation theory in r²SCAN+rVV10 by our DFT code, on one shifted k-point, with the ions' part from the harmonic modes at Γ. One soft mode can dominate that part in a cell.", "known_error": "These weren't checked against measurements, and defect levels in a quenched cell's gap can inflate them. In 99 chalcogenide cells the electronic constant was a median 6% above that of a method in VASP, and the static one 9%. In this cell, the program warned that the k-points may be too few for this response.", "electronic_dielectric_constant": 15.9, "static_dielectric_constant": 25.1, "mean_born_charges_e": {"As": 0.73, "Ge": 2.09, "Te": -1.29}}, "run_times": ["r²SCAN+rVV10 relaxation, perturbation theory with a field and Allen–Feldman sums in our DFT code (96 atoms): 1,073 s on 16 vCPUs (AMD EPYC)."]}